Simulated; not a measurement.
{"formula": "C15H10CdO6", "space_group": "P2/c", "property": "point defect", "of": {"defect": "C vacancy", "site": ["C", "4g", 0.2442, 0.3725, 0.1276]}, "method": {"name": "r²SCAN+rVV10 supercell at one k-point, searched from several starting structures in PBEsol, corrected for its size, and set against HSE06's band edges", "program": "VASP 6.6.1, with our DFT code for the band edges and the permittivity, and pydefect 0.10.1 for the correction"}, "notes": ["The remaining notes are on the crystal's structure and ground state.", "The gap in r²SCAN+rVV10 is typically 20 to 30% too narrow, by our tests."], "caution": "Some of these results are doubtful; see the notes after them.", "values": {"host_band_gap_eV": 3.31, "stable_charges": [1, 0], "transition_levels": [{"charges": "+1/0", "above_valence_band_eV": 0.03, "below_conduction_band_eV": 3.28}], "formation_energy_with_fermi_level_at_valence_band_top_eV": {"+1": 0.69, "0": 0.71}, "formation_energy_with_fermi_level_in_mid_gap_eV": 0.71, "growth_for_these_energies": {"chemical_potentials_from_elements_at_0_K_eV": {"C": 0.0}, "in_equilibrium_with": ["the phases into which the crystal would decompose, in its place", "elemental C", "solid H₂O from the Materials Project", "solid Cd(OH)₂ from the Materials Project", "solid CdCO₃ from the Materials Project"]}, "unpaired_electrons": {"+1": 1, "0": 0}}, "structure": {"cell": {"a": 14.846, "b": 6.316, "c": 6.712, "beta": 102.76}, "sites": [["Cd", "2e", 0, 0.1551, 0.25], ["H", "4g", 0.0382, 0.3981, 0.8491], ["H", "4g", 0.1816, 0.4571, 0.1354], ["H", "4g", 0.3149, 0.1041, 0.4844], ["H", "4g", 0.3344, 0.3708, 0.7495], ["H", "4g", 0.4662, 0.0673, 0.0954], ["C", "2f", 0.5, 0.475, 0.25], ["C", "4g", 0.1487, 0.0574, 0.9842], ["C", "4g", 0.239, 0.1649, 0.0539], ["C", "4g", 0.2442, 0.3725, 0.1276], ["C", "4g", 0.3196, 0.0559, 0.0435], ["C", "4g", 0.3294, 0.4683, 0.1925], ["C", "4g", 0.4047, 0.1526, 0.1081], ["C", "4g", 0.4108, 0.3589, 0.1856], ["O", "2e", 0, 0.5066, 0.25], ["O", "2f", 0.5, 0.6692, 0.25], ["O", "4g", 0.0735, 0.1624, 0.9694], ["O", "4g", 0.147, 0.1349, 0.435]], "relaxed_in": "r²SCAN+rVV10", "starting_structure": "a measured one from the Crystallography Open Database"}, "ground_state": {"method": "r²SCAN+rVV10", "program": "our DFT code", "energy_above_hull_meV_per_atom": 177, "magnetic_order": "none"}, "notes_on_the_results": {"notes": ["Charges from +2 to −2 were calculated, in a supercell of 128 atoms whose images lie 9.2 Å apart. There, at one mean-value k-point, away from Γ, VASP relaxed eleven defect structures with PBEsol, and then, with r²SCAN+rVV10, the best at each charge that the defect held. A relaxation stops, often at its first step in the second functional, once it is predicted to gain under 4 meV more in the first or 8 meV in the second, and that gain is counted. One that runs out of steps may have up to 50 meV left. The size correction (after Kumagai and Oba) uses a static permittivity of 4.4 to 6.8 by axis. Of three sites it is on the one that is lowest at a charge of 0, by 0.18 and 2.54 eV in PBEsol. Its other charges were started only there, and on another site its levels may differ. Of the eight sites that C has, only three were calculated.", "Aligned by the mean electrostatic potential, HSE06's valence-band top lies 0.36 eV below r²SCAN+rVV10's, and its conduction-band bottom 0.39 eV above r²SCAN+rVV10's, whose gap is 2.56 eV with the supercell's settings. Unless it is said below, a deep level stays put while those edges move, so its depth changes by that edge's shift.", "At a charge of 0, one H atom nearby moves 1.8 Å, into the empty site, and then has 1 C at 1.10 Å, while one other H atom moves 1.5 Å towards the site, and 3 atoms have between them formed 1 C–H bond of 1.10 Å and 1 C–C bond of 1.50 Å. At a charge of +1, with one unpaired electron and 60% of the atoms' spin on two C and one O, one H atom nearby moves 1.8 Å, into the empty site, and then has 1 C at 1.10 Å, while one other H atom moves 1.5 Å towards the site, and 3 atoms have between them formed 1 C–H bond of 1.10 Å and 1 C–C bond of 1.49 Å.", "By these energies the crystal can't form from H₂ and O₂ at 1000 K and 1 bar (−0.71 eV for H and −1.10 eV for O), so, of the growths that its competing phases allow, the one that needs the least of those gases is taken, whether or not it is the best. These energies put the crystal 177 meV per atom above its competing phases of other formulas, so it is taken as level with them, which narrows the chemical potentials' range or fixes them.", "With the Fermi level at the valence-band top, the formation energy is 3.16 eV at a charge of +2. By these runs that charge is never stable, and in a larger cell the defect may not keep it.", "No growth is in equilibrium with so unstable a crystal. Its own atoms' chemical potentials are on average 0.18 eV higher than those that are used, and one element's may be many times that, which would shift the formation energies, but not the levels.", "The level (+1/0) lies inside r²SCAN's own valence band, and would leave the gap if it moved with that edge to HSE06's. The level (+1/0) lies so near the valence-band top that the charge +1 may not be stable. Only the nearest neighbours are listed, so longer bonds may be left out. HSE06 often makes so wide a gap too narrow, by a few tenths of an eV or, in the widest, by over 2 eV, so levels may lie further from one edge or both than is given, and one just inside the true gap may be missed. The edges' error also passes into the formation energies of charged states, and of those with a shallow or localised carrier.", "The remaining notes are on the crystal's structure and ground state.", "Its volume ends 7% smaller and its cell's c ends 6% shorter than in the measured structure from which it began. The calculation leaves out thermal and zero-point expansion."], "on_the_method": {"known_error": "This sort of defect wasn't checked systematically, but donors' levels deeper than 0.1 eV were 0.4 eV from measured ones on average, and anion vacancies' 0.6 eV; formation energies were 0.5 eV off for Schottky and Frenkel pairs, nearly all in halides, and a like calculation of neutral oxygen vacancies was 0.8 eV off."}}, "run_times": {"this_property": ["Our DFT code, r²SCAN single point, 2 runs (64 atoms): 11 s (18 k-points) and 22 s (72 k-points) on 16 vCPUs (AMD EPYC).", "Our DFT code, r²SCAN single point with band energies, 3 runs (64 atoms): from 14 s (18 k-points, bands at 22 k-points) to 28 s (18 k-points, bands at 56 k-points) on 16 vCPUs, summing to 63 s.", "Our DFT code, HSE06 single point with band energies (64 atoms, 18 k-points, bands at 2 k-points): 3.5 min on 32 vCPUs (Intel Xeon).", "Our DFT code, r²SCAN DFPT Γ-point phonons, permittivity and Born charges with their ground state (64 atoms, 32 k-points, further k-points of its own for the field's response): 5.3 min on 16 vCPUs (Intel Xeon).", "pydefect, finite-size charge corrections, 11 runs: 2 to 3 s each on 4 vCPUs, summing to 32 s.", "Its runs, timed or not, include those on the perfect crystal, and any on an element, but not those behind its hull of competing phases."]}}